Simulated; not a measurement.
{"formula": "BaSrMgAsP", "space_group": "Cmc2_1", "property": "Seebeck coefficient against doping and temperature", "of": {"carriers": "holes"}, "method": {"name": "Boltzmann equation at a constant relaxation time, on HSE06's bands with spin–orbit coupling, as our own script fitted them to its levels and r²SCAN's", "program": "The DFT code and BoltzTraP2 26.3.1", "known_error": "In our only tests with gaps over 1 eV in r²SCAN, on three oxides and TiCoSb, whose gaps reach 2.2 eV, it fell short of all 14 measured coefficients, typically by a third. Our checks add no k-points between the lines that a note describes, so a value can occasionally be off by several times what they show, above all where many bands cross near an edge, as in a supercell."}, "notes": ["Each mass is that of one parabolic band with as many holes and the same conductivity or Seebeck coefficient.", "The values without an axis are for grains of all orientations side by side.", "While one sign of carrier conducts, the coefficient depends on how the relaxation time changes with energy, and not on its length. The second set of values has scattering in proportion to the density of states, which in doped crystals missed measurements by more, nearly always falling short, and sometimes had the wrong sign.", "Doping only moves the Fermi level in the static crystal's bands, which is crude at 10²¹ per cm³. Phonon drag and polarons are left out, and whether the crystal can be so doped or so heated isn't calculated.", "The remaining notes are on the crystal's structure and ground state.", "The gap in r²SCAN+rVV10 is typically 20 to 30% too narrow, by our tests."], "values": {"net_doping_per_cm3": [1e+18, 1e+19, 1e+20, 1e+21], "seebeck_coefficient_microvolt_per_K": {"300 K": [444, 257, 125, 51], "600 K": [590, 395, 220, 91], "900 K": [669, 471, 282, 122]}, "seebeck_coefficient_with_scattering_by_density_of_states_microvolt_per_K": {"300 K": [358, 170, 43, 25], "600 K": [477, 282, 114, 37], "900 K": [555, 359, 176, 53]}, "seebeck_coefficient_by_axis_microvolt_per_K": {"a": {"300 K": [462, 277, 142, 53], "600 K": [611, 415, 235, 99], "900 K": [687, 489, 298, 136]}, "b": {"300 K": [452, 263, 120, 65], "600 K": [590, 395, 219, 109], "900 K": [676, 478, 290, 138]}, "c": {"300 K": [432, 245, 116, 44], "600 K": [577, 382, 210, 76], "900 K": [653, 456, 267, 101]}}, "conductivity_over_relaxation_time_1e18_per_ohm_m_s": {"300 K": [0.044, 0.42, 3.5, 25], "600 K": [0.034, 0.33, 3.1, 24], "900 K": [0.028, 0.28, 2.7, 22]}, "conductivity_over_relaxation_time_by_axis_1e18_per_ohm_m_s": {"a": {"300 K": [0.034, 0.33, 3.2, 26], "600 K": [0.031, 0.31, 3.0, 26], "900 K": [0.028, 0.28, 2.8, 25]}, "b": {"300 K": [0.024, 0.24, 2.1, 13], "600 K": [0.019, 0.19, 1.8, 14], "900 K": [0.016, 0.16, 1.6, 13]}, "c": {"300 K": [0.074, 0.69, 5.2, 35], "600 K": [0.051, 0.5, 4.5, 32], "900 K": [0.04, 0.4, 3.8, 28]}}, "undoped_seebeck_coefficient_microvolt_per_K": {"900 K": -381}, "undoped_seebeck_coefficient_with_scattering_by_density_of_states_microvolt_per_K": {"900 K": -732}, "undoped_seebeck_coefficient_by_axis_microvolt_per_K": {"a": {"900 K": -648}, "b": {"900 K": -217}, "c": {"900 K": 107}}, "undoped_conductivity_over_relaxation_time_1e18_per_ohm_m_s": {"900 K": 0.00038}, "undoped_conductivity_over_relaxation_time_by_axis_1e18_per_ohm_m_s": {"a": {"900 K": 0.00065}, "b": {"900 K": 0.00017}, "c": {"900 K": 0.0003}}, "undoped_carriers_of_each_sign_per_cm3": {"900 K": 3900000000000000.0}, "fermi_level_below_the_valence_band_top_eV": {"300 K": [-0.07, 0.0, 0.09, 0.27], "600 K": [-0.21, -0.09, 0.05, 0.26], "900 K": [-0.38, -0.2, -0.01, 0.23]}, "conductivity_mass_in_electron_masses": {"300 K": [0.64, 0.67, 0.81, 1.1], "600 K": [0.83, 0.84, 0.91, 1.2], "900 K": [1.0, 1.0, 1.0, 1.3]}, "seebeck_mass_in_electron_masses": {"300 K": [0.68, 0.72, 1.0, 1.7], "600 K": [1.1, 1.1, 1.2, 1.6], "900 K": [1.3, 1.3, 1.4, 1.5]}, "highest_power_factor_over_relaxation_time_1e10_W_per_m_K2_s": {"300 K": 6.7, "600 K": 21, "900 K": 34}, "doping_at_that_power_factor_per_cm3": {"300 K": 5e+20, "600 K": 6e+20, "900 K": 7e+20}, "seebeck_coefficient_at_that_power_factor_microvolt_per_K": {"300 K": 71, "600 K": 118, "900 K": 149}, "with_a_coefficient_of_at_least_100_microvolt_per_K": {"highest_power_factor_over_relaxation_time_1e10_W_per_m_K2_s": {"300 K": 6.3}, "doping_at_that_power_factor_per_cm3": {"300 K": 2e+20}, "seebeck_coefficient_at_that_power_factor_microvolt_per_K": {"300 K": 101}}, "gap_of_these_bands_eV": 1.54}, "structure": {"cell": {"a": 4.484, "b": 17.455, "c": 7.426}, "sites": [["Ba", "4a", 0, 0.1996, 0], ["Sr", "4a", 0, 0.0311, 0.3045], ["Mg", "4a", 0, 0.409, 0.155], ["As", "4a", 0, 0.1649, 0.5683], ["P", "4a", 0, 0.4462, 0.5091]], "relaxed_in": "r²SCAN+rVV10", "starting_structure": "a calculated one from the Open Quantum Materials Database"}, "ground_state": {"method": "r²SCAN+rVV10", "program": "dft", "energy_above_hull_meV_per_atom": 3, "magnetic_order": "none"}, "notes_on_the_results": {"notes": ["The bands are r²SCAN's, corrected by a fit to HSE06's own levels at 42 k-points. Near the edges the fit misses a point that is left out of it by about 2 meV, on average.", "The bands have a gap of 1.54 eV, against a gap of 1.27 eV in r²SCAN with spin–orbit coupling.", "Within 0.3 eV of their top, the valence bands have maxima at Γ (one valley), at Γ (one valley, 0.10 eV lower) and at Γ (one valley, 0.25 eV lower).", "The sums count the calculated bands' states within 1.2 eV of the band edges, with BoltzTraP2's limit on the Fermi function's argument (fd._FD_XMAX) set to 60. For the second set, our script finds the mean squared velocity at each energy in bins of 0.005 meV, on up to eight randomly shifted k-meshes.", "BoltzTraP2 interpolated the bands from 309 k-points that symmetry leaves distinct, and misses further points near the edges by about 1 meV. The crystal's lattice planes lie up to 8.7 Å apart, so each k-point near a band edge was put on a line of 16 across the zone, at right angles to those planes. As a check, the sums were repeated with lines of half as many, and with a Fourier series that is smoother from one line to the next, each time with other random shifts. That changes the given tables of Seebeck coefficients and conductivities by 1% or less, with a coefficient's size taken as at least 86 μV/K and at most 500.", "The undoped values hang on the gap, and the coefficient above all on the assumption that electrons and holes have the same relaxation time. At 900 K they hold only for a perfect crystal, since a real one's defects can outnumber so few carriers. At 300 and 600 K so few carriers cross the gap that they aren't given.", "The highest power factor is sought among the dopings of 10¹⁷ to 10²¹ per cm³ that give the coefficient the carriers' own sign, and leave the Fermi level within 0.5 eV of the gap. At 300 K its coefficient is under 100 μV/K in size, so the carriers' own conduction of heat would leave a poor thermoelectric."]}, "run_times": {"this_property": ["r²SCAN single point, 2 runs (10 atoms): 10 s (36 k-points) and 21 s (160 k-points) on 4 vCPUs (AMD EPYC).", "r²SCAN single point with band energies, 2 runs (10 atoms, 36 k-points): 17 s (bands at 8 k-points) and 27 s (bands at 62 k-points) on 4 vCPUs (AMD EPYC).", "r²SCAN+SOC single point with band energies, 5 runs (10 atoms, 36 k-points): from 21 s (bands at 12 k-points) to 54 s (bands at 90 k-points) on 16 vCPUs (Intel Xeon), summing to 3.0 min.", "Gaussian-process model of a hybrid's correction to the bands, 3 runs: 1 to 2 s each on 4 vCPUs (Intel Xeon), summing to 5 s.", "HSE06+SOC single point with band energies, 3 runs (10 atoms, 36 k-points, light settings): from 3.9 min (bands at 9 k-points) to 5.2 min (bands at 12 k-points) on 16 vCPUs (Intel Xeon), summing to 14 min.", "r²SCAN+SOC single point with band energies, 2 runs (10 atoms, 36 k-points, bands at 80 k-points): 60 to 61 s each on 16 vCPUs (Intel Xeon).", "BoltzTraP2, band interpolation and Boltzmann transport, 3 runs (10 atoms, 20 bands): from 17 s to 22 s (both of those: 309 irreducible k-points) on 4 vCPUs (AMD EPYC), summing to 56 s.", "BoltzTraP2, band interpolation and search for valleys (10 atoms, 20 bands, 155 irreducible k-points): 3 s on 4 vCPUs (AMD EPYC).", "Together these used 5.2 vCPU-hours."]}}